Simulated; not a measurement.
{"title": "an adsorbed RhCl₂ taking Cl from the terrace, and leaving as RhCl₃, on Rh(111) with 1 Cl on the cell's terrace", "sort": "a metal adatom's uptake of a ligand, and its desorption", "process": "chemical etching, by neutral molecules or atoms in a vacuum, with no ions, light or solvent", "equation": "*RhCl₂ + *Cl → RhCl₃(g)", "notation": "A star marks an atom or group that is bound to the metal, and (g) one molecule in the gas. The adatom is written with every ligand that touches it, whether or not that also touches the terrace.", "surface": "Rh(111), with one Rh adatom as *RhCl₂, and 1 further Cl on the terrace in each cell (1.0 per nm²). A learned potential relaxed 240 arrangements, and DFT 3 of the lowest that have just those ligands on the adatom, a further Cl near it and a whole terrace. The lowest that kept those ligands and the terrace in DFT is used, and another form may be lower.", "series": [{"series": "A metal's adatom takes a ligand from the terrace and desorbs (the element that it takes: Cl; the atoms of that element that it already has: 2; its other ligands, which are O atoms: 0; the atoms of that element on the cell's terrace: 1)", "what_changes": "the metal and its face", "here": "Rh on Rh(111)"}, {"series": "A metal's adatom takes a ligand from the terrace and desorbs (the metal and its face: Rh on Rh(111); the atoms of that element that it already has: 2; its other ligands, which are O atoms: 0; the atoms of that element on the cell's terrace: 1)", "what_changes": "the element that it takes", "here": "Cl"}, {"series": "A metal's adatom takes a ligand from the terrace and desorbs (the metal and its face: Rh on Rh(111); the element that it takes: Cl; its other ligands, which are O atoms: 0; the atoms of that element on the cell's terrace: 1)", "what_changes": "the atoms of that element that it already has", "here": 2}, {"series": "A metal's adatom takes a ligand from the terrace and desorbs (the metal and its face: Rh on Rh(111); the element that it takes: Cl; the atoms of that element that it already has: 2; its other ligands, which are O atoms: 0)", "what_changes": "the atoms of that element on the cell's terrace", "here": 1}], "method": {"slab": "The slab was cut from the bulk crystal, with 4 atomic layers. The lowest 2 are held at the bulk's places. For this record DFT relaxed all but the 32 held atoms of the slab's 68 (Rh₆₅Cl₃), in a periodic cell of 10.71 by 10.71 Å at 120° (0.99 nm²) that is 22.5 Å high.", "dft": "Plane-wave PAW DFT, with a cutoff of 510 eV (around which the plane waves fade out), a 3×3 mesh of k-points centred on Γ, Gaussian smearing of 0.2 eV and a dipole correction. Each gas is one molecule in a box, at the same cutoff. Structures were converged on r²SCAN+rVV10's own forces, to 0.03 eV/Å unless a doubt says otherwise, by our optimiser, in which a learned potential only chooses the next point. Each energy is then a single point with a search for lower electronic states, magnetic ones included. That search keeps the metal's magnetic order.", "search": "Paths were searched with the potential PET-MAD (PET-MAD-S 1.6, learned from r²SCAN without spin), with D3(BJ) added. From 2 choices of reacting atoms it relaxed 95 poses with the bonds half made, tried to climb from 2 of them to saddles, and drove the bonds from 10 other starts, and found 12 paths, repeats included. The choices were of these sorts: with Cl pulled along the terrace; with Cl pulled off the terrace. 3 of the lowest paths were then tried in DFT. The record gives the lowest, preferring those without side reactions. Each saddle has a negative curvature in DFT, and was followed down on both sides. A lower path, or another reaction altogether, may exist. Beside those counts, a second search from 22 new starts, with another learned potential, offered DFT two further paths. The path that is given came from it. A further search with the first potential set a terrace's Cl down all around the group, and pulled it in from 3 places where it came to rest. That gave no path, or none that looked clearly better, for DFT to follow. The path leaves out a move of over 1 Å on the terrace. So a learned potential tried 267 hops, turns and uptakes, in search of a whole route, with any minima that the terrace's symmetry or an exchange of like atoms relates taken as one. DFT sized 1 route, by a few steps of relaxation at new minima, and across the proposed modes of new saddles.", "zero_point_terms": "They are harmonic, from the vibrations of 9 atoms at and around the reacting bonds, with all the others held.", "warnings": "The optimiser's points go through the program's interface for dynamics, which can warn of a trajectory's energy whenever the search jumps to an unrelated structure. A real change of electronic state at a given structure shows against its single point, and is then listed as a doubt."}, "known_errors": ["This sort of step hasn't been checked against measurements. In a related check of 14 measured bonds of H, O, Cl and I atoms to metals, r²SCAN+rVV10 overbound by a mean 12% (28% in the four with a halogen), where RPBE erred by 5%.", "In 25 such steps whose site and path were searched again, from other seeds and harder, the barrier moved by a mean 0.09 eV (16%). It fell by 0.1 to 0.2 eV in four, and rose by 0.1 to 0.5 eV in six. ", "Energies are electronic ones, extrapolated to no smearing, with no zero-point, thermal or entropy terms and no spin–orbit coupling. They hold for this slab and coverage, and the slab's size wasn't varied for this case.", "The adatom stands for one that a step edge, an ion or earlier etching has supplied, and the cost of making it isn't included. Real metals often etch through a thicker reacted layer, or as dimers and trimers, which weren't calculated."], "doubts": ["The leaving molecule has an open shell, for which semilocal DFT without spin–orbit coupling is less sure. That bears only on the energies to the gas.", "Some of these results are doubtful; see the notes after them."], "reacting_bonds": {"mechanism_searched": "The adatom binds one more Cl, which may also stay bound to the terrace. The path ends at the adsorbed RhCl₃, if that has a minimum, and the desorption is then given only as an energy.", "bonds_to_form": ["Rh65–Cl68"], "bonds_free_to_break_or_stay": ["Rh57–Cl68", "Rh58–Cl68", "Rh62–Cl68"]}, "outcome": "One saddle was found on the path. The step's largest rise is from the surface before the step to the products apart. The barrier counts from before a move of 1.4 Å to the path's start, whose own saddle wasn't located. At the path's end the new ligand is on 1 terrace atom.", "values": [{"quantity": "barrier", "definition": "The energy of the saddle less that of the surface before the step.", "eV": {"r²SCAN+rVV10": 0.42, "rev-vdW-DF2": 0.37, "RPBE": 0.42}, "agreement": "The slab's 2 methods with dispersion span 0.05 eV, or 12% of r²SCAN+rVV10's value.", "zero_point_term_to_add_eV": {"r²SCAN+rVV10": -0.01}}, {"quantity": "reverse barrier", "definition": "The energy of the saddle less that of the path's end.", "eV": {"r²SCAN+rVV10": 0.04, "rev-vdW-DF2": 0.06, "RPBE": 0.06}, "agreement": "The slab's 2 methods with dispersion span 0.02 eV.", "zero_point_term_to_add_eV": {"r²SCAN+rVV10": 0.0}}, {"quantity": "largest rise", "definition": "Each method's own largest rise from one state to a later one, between the reactants and the products, among the states that it calculated. In r²SCAN+rVV10 it's from the surface before the step to the products apart.", "eV": {"r²SCAN+rVV10": 5.59, "rev-vdW-DF2": 5.16, "RPBE": 3.31}, "agreement": "The slab's 2 methods with dispersion span 0.43 eV, or 8% of r²SCAN+rVV10's value.", "zero_point_term_to_add_eV": {"r²SCAN+rVV10": -0.03}}, {"quantity": "reaction energy", "definition": "The energy of the products apart less that of the surface before the step. It's negative where the step releases energy. The surface after was relaxed from this path's end, and may not be in its lowest form.", "eV": {"r²SCAN+rVV10": 5.59, "rev-vdW-DF2": 5.16, "RPBE": 3.31}, "agreement": "The slab's 2 methods with dispersion agree on the sign, and span 0.43 eV, or 8% of r²SCAN+rVV10's value. RPBE, without dispersion, has the same sign as r²SCAN+rVV10.", "zero_point_term_to_add_eV": {"r²SCAN+rVV10": -0.03}}, {"quantity": "reaction energy before anything leaves", "definition": "The energy of the path's end less that of the surface before the step. The path's end may not be the adsorbed product's lowest form.", "eV": {"r²SCAN+rVV10": 0.39, "rev-vdW-DF2": 0.32, "RPBE": 0.36}, "zero_point_term_to_add_eV": {"r²SCAN+rVV10": -0.01}}, {"quantity": "desorption energy of what leaves", "definition": "The energy of the products apart less that of the path's end. It includes the surface's relaxation afterwards, and no barrier to it was searched for. The path's end may not be the adsorbed product's lowest form.", "eV": {"r²SCAN+rVV10": 5.2, "rev-vdW-DF2": 4.84, "RPBE": 2.95}, "agreement": "The slab's 2 methods with dispersion agree on the sign, and span 0.36 eV, or 7% of r²SCAN+rVV10's value. RPBE, without dispersion, has the same sign as r²SCAN+rVV10.", "zero_point_term_to_add_eV": {"r²SCAN+rVV10": -0.02}}, {"quantity": "reaction energy to the lowest adsorbed product found", "definition": "The energy of the lowest adsorbed product of a separate search, to which no path was calculated, less that of the surface before the step. In it the adatom is on 3 terrace atoms, and has Cl at 2.34 Å (on 1 terrace atom), Cl at 2.42 Å (on 2 terrace atoms) and Cl at 2.51 Å (on 1 terrace atom).", "eV": {"r²SCAN+rVV10": 0.32, "rev-vdW-DF2": 0.25, "RPBE": 0.29}, "agreement": "The slab's 2 methods with dispersion agree on the sign, and span 0.07 eV, or 22% of r²SCAN+rVV10's value. RPBE, without dispersion, has the same sign as r²SCAN+rVV10."}, {"quantity": "desorption energy from the lowest adsorbed product found", "definition": "The energy of the products apart less that of this adsorbed product. No barrier to it was searched for.", "eV": {"r²SCAN+rVV10": 5.27, "rev-vdW-DF2": 4.9, "RPBE": 3.02}, "agreement": "The slab's 2 methods with dispersion agree on the sign, and span 0.37 eV, or 7% of r²SCAN+rVV10's value. RPBE, without dispersion, has the same sign as r²SCAN+rVV10."}], "rate_constants": {"about": "log₁₀ of rates in s⁻¹ over one saddle at one site, by harmonic transition-state theory. Each takes its method's energies, and r²SCAN+rVV10's quantum vibrations of the atoms that the zero-point terms cover, with those under 50 cm⁻¹ raised to that. The spread is that of the methods with dispersion. It isn't the whole error, since tunnelling, other paths, anharmonic motion and the other atoms' entropy are left out. None is given where a barrier is too low for the theory, or from a molecule that the method binds by under 3kT. They haven't been checked against measurements, and aren't rates of growth or etching.", "tables": [{"of": "From the surface before the step over the saddle. The products lie above this saddle, so the whole step can be far slower.", "rates": [{"celsius": 25, "log10_per_second": {"r²SCAN+rVV10": 5.6, "rev-vdW-DF2": 6.5, "RPBE": 5.7}, "spread_in_decades": 0.9}, {"celsius": 250, "log10_per_second": {"r²SCAN+rVV10": 8.7, "rev-vdW-DF2": 9.2, "RPBE": 8.7}, "spread_in_decades": 0.5}, {"celsius": 600, "log10_per_second": {"r²SCAN+rVV10": 10.3, "rev-vdW-DF2": 10.6, "RPBE": 10.3}, "spread_in_decades": 0.3}]}, {"of": "Backwards from the path's end over the saddle.", "rates": [{"celsius": 25, "log10_per_second": {"r²SCAN+rVV10": 11.7, "rev-vdW-DF2": 11.4, "RPBE": 11.4}, "spread_in_decades": 0.3}, {"celsius": 250, "log10_per_second": {"r²SCAN+rVV10": 12.0, "rev-vdW-DF2": 11.8, "RPBE": 11.8}, "spread_in_decades": 0.2}, {"celsius": 600, "log10_per_second": {"r²SCAN+rVV10": 12.1, "rev-vdW-DF2": 12.0, "RPBE": 12.0}, "spread_in_decades": 0.1}]}]}, "notes": ["In rev-vdW-DF2 the atoms' moments differ much from r²SCAN+rVV10's in the surface before the step, the saddle, the path's end and the surface after the step.", "In RPBE the atoms' moments differ much from r²SCAN+rVV10's in the surface before the step, the saddle, the path's end and the surface after the step."], "states": {"about": "All of these are r²SCAN+rVV10's, unless a key names another method. An atom's number is its place in the cell, and a bonded neighbour is any atom within about 1.3 times the sum of the covalent radii, which at a saddle can be a mere contact. Energies count from the surface before the step, with any arriving gas far away. An imaginary wavenumber is from DFT's curvature along a direction that the optimiser's model gave, so its size is a lower limit. Atoms' moments are Hirshfeld's. Where a molecule has no bound empty level, its LUMO is a state of its box. A d band's centre is taken from 10 eV below the Fermi level to 5 eV above. The dipole is the whole cell's, and is positive where its positive end is on top.", "in_order": [{"state": "the surface before the step", "is": "a minimum", "energy_eV": 0.0, "lengths_Å": {"Rh65–Cl68": 4.49, "Rh57–Cl68": 2.44, "Rh58–Cl68": 2.44, "Rh62–Cl68": 2.42}, "bonded_neighbours_Å": {"Rh57": "Cl68 2.44, 9 Rh at 2.61 to 2.75", "Rh58": "Cl68 2.44, 9 Rh at 2.62 to 2.75", "Rh62": "Cl68 2.42, 9 Rh at 2.62 to 2.74", "Rh65": "Cl66 2.30, Cl67 2.31, Rh52 2.50, Rh53 2.51, Rh49 2.80", "Cl68": "Rh62 2.42, Rh57 2.44, Rh58 2.44"}, "bader_charges_e": {"Rh57": 0.09, "Rh58": 0.07, "Rh62": 0.07, "Rh65": 0.35, "Cl68": -0.41}, "moments_muB": {"cell": 1.49, "Rh57": -0.2, "Rh58": -0.23, "Rh62": -0.23, "Rh65": -0.35, "Cl68": -0.02}, "work_function_eV": 5.19, "d_band_centres_from_the_fermi_level_eV": {"Rh57": -2.11, "Rh58": -2.11, "Rh62": -2.11, "Rh65": -1.63}, "cell's_moment_by_method_muB": {"r²SCAN+rVV10": 1.5, "rev-vdW-DF2": 0.0, "RPBE": 0.0}, "dipole_e_Å": 0.02}, {"state": "the path's start", "is": "a minimum", "energy_eV": 0.02, "lengths_Å": {"Rh65–Cl68": 4.35, "Rh57–Cl68": 2.44, "Rh58–Cl68": 2.45, "Rh62–Cl68": 2.42}, "other_bonds_since_the_reactants": "Rh51–Cl66 and Rh56–Rh65 formed"}, {"state": "the saddle", "is": "a saddle", "energy_eV": 0.42, "lengths_Å": {"Rh65–Cl68": 2.88, "Rh57–Cl68": 2.34, "Rh58–Cl68": 3.03, "Rh62–Cl68": 3.63}, "angles_deg": {"Rh57–Cl68–Rh65": 94, "Rh58–Cl68–Rh65": 100, "Rh62–Cl68–Rh65": 136}, "imaginary_wavenumber_per_cm": 70, "bonded_neighbours_Å": {"Rh57": "Cl68 2.34, 9 Rh at 2.67 to 2.71", "Rh58": "9 Rh at 2.65 to 2.70", "Rh62": "9 Rh at 2.62 to 2.70", "Rh65": "Cl67 2.31, Cl66 2.38, Rh52 2.50, Rh53 2.51, Rh56 2.74", "Cl68": "Rh57 2.34"}, "bader_charges_e": {"Rh57": 0.12, "Rh58": 0.02, "Rh62": -0.01, "Rh65": 0.39, "Cl68": -0.47}, "moments_muB": {"cell": 1.44, "Rh57": -0.18, "Rh58": -0.39, "Rh62": -0.44, "Rh65": -0.17, "Cl68": -0.02}, "work_function_eV": 5.3, "dipole_e_Å": -0.04, "other_bonds_since_the_reactants": "Rh51–Cl66 and Rh56–Rh65 formed, and Rh49–Rh65 parted"}, {"state": "the path's end", "is": "a minimum", "energy_eV": 0.39, "lengths_Å": {"Rh65–Cl68": 2.58, "Rh57–Cl68": 2.35, "Rh58–Cl68": 3.56, "Rh62–Cl68": 3.97}, "bonded_neighbours_Å": {"Rh57": "Cl68 2.35, 9 Rh at 2.67 to 2.73", "Rh58": "9 Rh at 2.64 to 2.69", "Rh62": "9 Rh at 2.63 to 2.69", "Rh65": "Cl67 2.32, Cl66 2.40, Cl68 2.58, Rh53 2.51, Rh52 2.53, Rh56 2.71", "Cl68": "Rh57 2.35, Rh65 2.58"}, "bader_charges_e": {"Rh57": 0.12, "Rh58": -0.01, "Rh62": -0.03, "Rh65": 0.42, "Cl68": -0.46}, "moments_muB": {"cell": 1.42, "Rh57": -0.18, "Rh58": -0.41, "Rh62": -0.43, "Rh65": -0.25, "Cl68": -0.02}, "work_function_eV": 5.35, "dipole_e_Å": -0.07, "other_bonds_since_the_reactants": "Rh51–Cl66 and Rh56–Rh65 formed, and Rh49–Rh65 parted"}, {"state": "the surface after the step", "is": "a minimum", "bonded_neighbours_Å": {"Rh57": "9 Rh at 2.66 to 2.68", "Rh58": "9 Rh at 2.66 to 2.68", "Rh62": "9 Rh at 2.66 to 2.68"}, "bader_charges_e": {"Rh57": -0.05, "Rh58": -0.05, "Rh62": -0.05}, "moments_muB": {"cell": 0.5, "Rh57": -0.46, "Rh58": -0.46, "Rh62": -0.46}, "work_function_eV": 5.22, "cell's_moment_by_method_muB": {"r²SCAN+rVV10": 0.5, "rev-vdW-DF2": 0.0, "RPBE": 0.0}, "dipole_e_Å": 0.01}, {"state": "the leaving gas", "is": "a molecule of RhCl₃", "lengths_Å": {"Rh65–Cl68": 2.18}, "bonded_neighbours_Å": {"Rh65": "Cl68 2.18, Cl66 2.18, Cl67 2.18", "Cl68": "Rh65 2.18"}, "bader_charges_e": {"Rh65": 0.96, "Cl68": -0.28}, "moments_muB": {"molecule": 2.0, "Rh65": 1.26, "Cl66": 0.29, "Cl67": 0.29, "Cl68": 0.17}, "homo_lumo_gap_eV": {"r²SCAN+rVV10": 0.91}}]}, "structures": {"about": "Positions in Å of the reacting groups and the atoms that hold them, with the vacuum along +z. The minima and saddles are r²SCAN+rVV10's. The slab is periodic in its plane, so two bonded atoms may be printed a cell apart.", "the path's start": "Rh49 -0.02 6.21 12.57; Rh51 2.70 1.54 12.55; Rh52 1.28 3.84 12.47; Rh53 2.67 6.18 12.50; Rh56 4.03 3.88 12.56; Rh57 5.38 6.16 12.53; Rh58 3.99 8.53 12.52; Rh62 6.73 8.53 12.52; Rh65 2.26 4.72 14.55; Cl66 3.41 2.68 14.65; Cl67 0.49 6.14 14.90; Cl68 5.38 7.74 14.38", "the saddle": "Rh49 -0.02 6.20 12.58; Rh51 2.69 1.53 12.56; Rh52 1.28 3.83 12.50; Rh53 2.67 6.20 12.46; Rh56 4.04 3.87 12.54; Rh57 5.37 6.20 12.57; Rh58 4.01 8.51 12.52; Rh62 6.71 8.52 12.49; Rh65 2.39 4.80 14.52; Cl66 3.43 2.67 14.62; Cl67 0.56 6.17 14.87; Cl68 4.65 6.57 14.76", "the path's end": "Rh49 -0.01 6.20 12.58; Rh51 2.69 1.53 12.56; Rh52 1.29 3.85 12.51; Rh53 2.68 6.21 12.45; Rh56 4.04 3.86 12.50; Rh57 5.36 6.20 12.61; Rh58 4.02 8.52 12.49; Rh62 6.70 8.51 12.50; Rh65 2.49 4.80 14.52; Cl66 3.38 2.57 14.63; Cl67 0.64 6.16 14.86; Cl68 4.76 5.98 14.87"}, "notes_on_the_results": {"doubts": ["In r²SCAN+rVV10 this slab is slightly lower with weak magnetic moments, which are probably an artefact of the functional."]}, "run_times": ["search for an adatom's site with the learned potential PET-MAD and D3(BJ), 2 runs (68 atoms): 465 to 583 s each on 16 vCPUs (Intel Xeon).", "r²SCAN+rVV10 relaxation, with the learned potential PET-MAD choosing the steps, 11 runs (64 to 68 atoms): 273 to 4,363 s each on 16 vCPUs (AMD EPYC, Intel Xeon, Intel Xeon 6975P-C).", "r²SCAN+rVV10 single point, with a search for lower electronic states, 14 runs (64 to 68 atoms): 400 to 5,725 s each on 16 vCPUs (AMD EPYC, Intel Xeon, Intel Xeon 6975P-C).", "r²SCAN+rVV10 relaxations of a molecule in the DFT code, from several shapes and spins (4 atoms): 1,872 s on 8 vCPUs (Intel Xeon).", "search for the step's paths with the learned potential PET-MAD and D3(BJ) (68 atoms): 1,085 s on 16 vCPUs (AMD EPYC).", "starts for a second search with the learned potential PET-MAD and D3(BJ) (68 atoms): 317 s on 8 vCPUs (AMD EPYC).", "searches for saddles and their ends with a learned potential, and not DFT, 6 runs (68 atoms): 14 to 73 s each on one shared H100.", "single points on a second search's paths with the learned potential PET-MAD and D3(BJ) (68 atoms): 43 s on 4 vCPUs (Intel Xeon).", "r²SCAN+rVV10 search for saddles and their ends in the DFT code, with the learned potential PET-MAD choosing the steps (68 atoms): 13,946 s on 16 vCPUs (Intel Xeon).", "r²SCAN+rVV10 relaxation of a molecule in the DFT code, with the learned potential PET-MAD choosing the steps, 2 runs (4 atoms): 109 to 793 s each on 8 vCPUs (AMD EPYC, Intel Xeon).", "r²SCAN+rVV10 single point of a molecule in the DFT code, with a search for lower electronic states, 2 runs (4 atoms): 49 to 573 s each on 8 vCPUs (AMD EPYC, Intel Xeon).", "rev-vdW-DF2 single point of a molecule in the DFT code, with a search for lower electronic states (4 atoms): 55 s on 8 vCPUs (AMD EPYC 9755).", "RPBE single point of a molecule in the DFT code, with a search for lower electronic states (4 atoms): 23 s on 8 vCPUs (AMD EPYC 9755).", "rev-vdW-DF2 single point, with a search for lower electronic states, 2 runs (68 atoms): 209 to 631 s each on 16 vCPUs (AMD EPYC, Intel Xeon).", "RPBE single point, with a search for lower electronic states, 2 runs (68 atoms): 211 to 364 s each on 16 vCPUs (AMD EPYC, Intel Xeon).", "rev-vdW-DF2 single points on 3 structures in the DFT code, with a search for lower electronic states (68 atoms): 831 s on 16 vCPUs (AMD EPYC).", "RPBE single points on 3 structures in the DFT code, with a search for lower electronic states (68 atoms): 1,165 s on 16 vCPUs (Intel Xeon).", "r²SCAN+rVV10 force constants by finite differences in the DFT code, 4 runs (64 to 68 atoms): 2,678 to 12,236 s each on 16 vCPUs (AMD EPYC, Intel Xeon).", "r²SCAN+rVV10 force constants by finite differences in the DFT code (4 atoms): 317 s on 8 vCPUs (AMD EPYC 9755).", "search for paths from an adatom's other sides with the learned potential PET-MAD and D3(BJ) (68 atoms): 620 s on 16 vCPUs (AMD EPYC).", "relaxations with a learned potential, and not DFT (68 atoms): 1 s on one shared H100.", "r²SCAN+rVV10 rough relaxation of a proposed saddle across its mode in the DFT code, with the learned potential PET-MAD choosing the steps, 2 runs (68 atoms): 406 to 410 s each on 16 vCPUs (AMD EPYC).", "r²SCAN+rVV10 rough relaxation of a proposed minimum in the DFT code, with the learned potential PET-MAD choosing the steps (68 atoms): 838 s on 16 vCPUs (AMD EPYC 9755)."]}